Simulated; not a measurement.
{"formula": "CrRu3Si2", "space_group": "P4/mmm", "property": "optical response and colour of a metal", "method": {"name": "r²SCAN", "program": "dft", "known_error": "In our tests on 21 metals, its reflectance near 633 nm missed the measured one by 4 percentage points in the median, but by 19 to 28 in copper, TiN and AuAl₂, and in an earlier test by 38 in VN."}, "notes": ["The spectrum is that of independent particles, without local fields or spin–orbit coupling. The free electrons' damping isn't calculated, but taken as 0.1 eV. The transitions between bands are smeared by 0.1 eV, and their lifetimes, which would smooth peaks and dips, are left out.", "A reflectance is a flat surface's at normal incidence, and the colour is that of its mirror reflection in daylight. They and ε are means over polarisations. The film is free-standing and has that mean ε, and the sunlight is AM1.5G. The sphere is far smaller than the wavelength, and a value for a range is a mean over photon energy.", "These are the figures of the magnetic order that is given, and can change much with that order. The plasma energy and colour can be far off if the moments are false.", "The lowest plasmon is taken as the first energy at which ε₁ rises through zero with an ε₂ under 2, or under 5 if that zero is sharp. The strongest peak of energy loss can lie far higher. Over 8 eV ε₁ often grazes zero, so the plasmon can be many eV wide, and another zero could have counted. Its energy hasn't been tested against measurement.", "The remaining notes are on the crystal's structure and ground state.", "r²SCAN puts the magnetic metals Cr, Fe and Co too low in energy beside many of their compounds, so one that has been made can seem unstable, most of all where that element is among its competing phases.", "r²SCAN can give a metal moments that are too large, or that the real one lacks, and can choose the wrong order."], "structure": {"cell": {"a": 2.905, "c": 9.024}, "sites": [["Cr", "1a", 0, 0, 0], ["Ru", "1d", 0.5, 0.5, 0.5], ["Ru", "2h", 0.5, 0.5, 0.1836], ["Si", "2g", 0, 0, 0.3346]], "relaxed_in": "r²SCAN", "starting_structure": "a calculated one from the Alexandria database"}, "values": {"unscreened_plasma_energy_of_free_electrons_eV": 4.2, "least_unscreened_plasma_energy_over_polarisations_eV": 2.77, "polarisation_of_plasmon_and_onset": "across c", "lowest_plasmon_eV": 21.05, "interband_onset_eV": null, "reflectance_percent": {"450 nm": 51, "550 nm": 52, "633 nm": 55, "650 nm": 56}, "permittivity_at_633_nm": {"ε1": 8.0, "ε2": 27}, "interband_ε2": {"0.5 eV": 36, "0.75 eV": 19, "1 eV": 17, "1.25 eV": 18, "1.5 eV": 19, "2 eV": 27, "3 eV": 23, "5 eV": 9.0}, "colour_CIELAB": {"L*": 78, "a*": 1, "b*": 2, "C*": 2}, "sunlight_absorbed_by_an_opaque_piece_percent": 46, "daylight_through_a_10_nm_film_percent": 18, "width_of_hyperbolic_range_eV": 0.0, "absorption_of_a_small_sphere_in_water_um2_per_um3": {"400 to 700 nm": 9.6, "700 to 1350 nm": 3.9}, "mean_interband_ε2_from_800_to_2500_nm": 20}, "ground_state": {"method": "r²SCAN", "program": "dft", "energy_above_hull_meV_per_atom": 97, "magnetic_order": "antiferromagnetic"}, "notes_on_the_results": {"notes": ["The free electrons' plasma energy is 4.20 eV (4.8 across c and 2.8 along c). The plasmon is given for light polarised across c, where the crystal conducts best. That polarisation's ε₁ first rises through zero at 1.01 eV, but with an ε₂ of 19 that is too damped to count as a plasmon. The lowest zero that is sharp, or has little loss, is the plasmon at 21.05 eV.", "Up to 8 eV, the mean ε₂ of the transitions between bands has a local peak of 34 at 1.8 eV. For light polarised across c, the ε₂ of the transitions between bands is already over 1 at 0.3 eV, the lowest energy that is looked at, so no onset is given. A clear window, in which it stays under 1 just above the plasmon, is looked for only where the plasmon lies under 5 eV.", "At 633 nm, depending on the polarisation, it reflects 53% across c and 59% along c, a contrast of 6 points.", "The absorption of a small sphere of it in water has no strong, clear peak between 0.5 and 5 eV, but rises to 59 μm² per μm³ by 5 eV. The sphere's plasmon needs ε₁ near −3.5 and a small ε₂.", "From 0.49 eV to 1.00 eV, ε₁ is negative for one polarisation and positive for another, and that is the widest of several such stretches. But to count as hyperbolic it has to be larger in size than ε₂ in both, and no such range is 0.05 eV wide. Within that stretch it comes nearest at 0.71 eV, where ε is −23 + 26i across c and 16 + 19i along c."]}, "run_times": {"this_property": ["r²SCAN single point with independent-particle optics (12 atoms, 576 k-points, 161 bands, k·p interpolation between the k-points, spin-polarised): 90 s on 16 vCPUs (AMD EPYC)."]}}